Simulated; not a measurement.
{"formula": "Ba5As2PO", "space_group": "Cmc2_1", "property": "altermagnetism and spin splitting", "method": {"name": "r²SCAN+rVV10", "program": "dft", "known_error": "Its classing of a given order agreed with a second analysis for all 137 antiferromagnets in our tests, so it is as sure as the calculated order and structure."}, "notes": ["The remaining notes are on the crystal's structure and ground state.", "r²SCAN+rVV10 can choose the wrong magnetic order, or give one to a crystal that really has none."], "caution": "The crystal's structure or ground state is in some doubt; see the notes after the results.", "structure": {"cell": {"a": 4.954, "b": 18.6, "c": 12.238}, "sites": [["Ba", "4a", 0, 0.0436, 0], ["Ba", "4a", 0, 0.1457, 0.2877], ["Ba", "4a", 0, 0.1438, 0.6654], ["Ba", "4a", 0, 0.2398, 0.9667], ["Ba", "4a", 0, 0.4981, 0.2427], ["As", "4a", 0, 0.3294, 0.6107], ["As", "4a", 0, 0.4128, 0.9817], ["P", "4a", 0, 0.3373, 0.3484], ["O", "4a", 0, -0.0104, 0.7013]], "relaxed_in": "r²SCAN+rVV10", "starting_structure": "a calculated one from the Alexandria database"}, "values": {"is_altermagnet": false, "largest_spin_moment_within_a_sphere_μB": 0.28, "best_other_order_less_best_altermagnet_meV_per_magnetic_atom": -1.3}, "ground_state": {"method": "r²SCAN+rVV10", "program": "dft", "energy_above_hull_meV_per_atom": 78, "magnetic_order": "antiferromagnetic"}, "notes_on_the_results": {"notes": ["In the calculated order, spins are parallel out to 3.21 Å, and opposed in half of the As1–P pairs at 4.92 Å and in all of the As1–As1 pairs at 4.95 Å. An element's sites are numbered as they come in the structure. The real crystal's pattern can be another.", "It isn't an altermagnet, since a translation takes one spin's atoms to the other's, which makes the two spins' bands the same at every k-point. Of the orders that were searched, the best altermagnet lies 1.3 meV per magnetic atom higher. That compares the best order of each sort on the structure and k-points of the search's rougher runs, and so leaves out what each gains by relaxing.", "The remaining notes are on the crystal's structure and ground state.", "The crystal's relaxation moved far from the starting structure.", "In r²SCAN+rVV10, a gap as narrow as this crystal's is often half the real one, or less."]}}